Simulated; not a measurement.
{"formula": "BaCa2BiAs", "space_group": "P4mm", "property": "Seebeck coefficient against doping and temperature", "of": {"carriers": "electrons"}, "method": {"name": "Boltzmann equation at a constant relaxation time, on HSE06's bands with spin–orbit coupling", "program": "The DFT code and BoltzTraP2 26.3.1", "known_error": "In our only tests with gaps over 1 eV in r²SCAN, on three oxides and TiCoSb, whose gaps reach 2.2 eV, it fell short of all 14 measured coefficients, typically by a third. Our tests had bands that were fitted to HSE06's levels at fewer k-points."}, "notes": ["Each mass is that of one parabolic band with as many electrons and the same conductivity or Seebeck coefficient.", "The values without an axis are for grains of all orientations side by side.", "While one sign of carrier conducts, the coefficient depends on how the relaxation time changes with energy, and not on its length. The second set of values has scattering in proportion to the density of states, which in doped crystals missed measurements by more, nearly always falling short, and sometimes had the wrong sign.", "Doping only moves the Fermi level in the static crystal's bands, which is crude at 10²¹ per cm³. Phonon drag and polarons are left out, and whether the crystal can be so doped or so heated isn't calculated.", "The remaining notes are on the crystal's structure and ground state.", "Without spin–orbit coupling, the gap in r²SCAN+rVV10 of a compound of Pb, Bi or Po can be far wider than the real one, as it is in PbTe and Bi₂Te₃.", "With spin–orbit coupling a gap in r²SCAN+rVV10 is usually too narrow, so it needn't be nearer the real one than the gap without."], "caution": "Some of these results are doubtful; see the notes after them.", "structure": {"cell": {"a": 5.318, "c": 7.054}, "sites": [["Ba", "1a", 0, 0, 0], ["Ca", "2c", 0.5, 0, 0.4284], ["Bi", "1b", 0.5, 0.5, 0.1457], ["As", "1a", 0, 0, 0.5571]], "relaxed_in": "r²SCAN+rVV10", "starting_structure": "a calculated one from the Alexandria database"}, "values": {"net_doping_per_cm3": [1e+18, 1e+19, 1e+20, 1e+21], "seebeck_coefficient_microvolt_per_K": {"300 K": [-301, -127, -54, null], "600 K": [-402, -217, -108, null], "900 K": [-490, -301, -164, null]}, "seebeck_coefficient_with_scattering_by_density_of_states_microvolt_per_K": {"300 K": [-254, -85, 20, null], "600 K": [-335, -146, -3, null], "900 K": [-391, -198, -37, null]}, "seebeck_coefficient_by_axis_microvolt_per_K": {"a": {"300 K": [-301, -126, -60, null], "600 K": [-404, -218, -114, null], "900 K": [-493, -304, -166, null]}, "c": {"300 K": [-301, -128, -36, null], "600 K": [-399, -212, -89, null], "900 K": [-482, -292, -160, null]}}, "conductivity_over_relaxation_time_1e18_per_ohm_m_s": {"300 K": [0.12, 1.2, 8.3, null], "600 K": [0.11, 1.0, 7.9, null], "900 K": [0.091, 0.88, 7.1, null]}, "conductivity_over_relaxation_time_by_axis_1e18_per_ohm_m_s": {"a": {"300 K": [0.13, 1.3, 9.2, null], "600 K": [0.12, 1.1, 8.9, null], "900 K": [0.1, 0.97, 8.0, null]}, "c": {"300 K": [0.099, 0.96, 6.5, null], "600 K": [0.09, 0.86, 5.9, null], "900 K": [0.073, 0.7, 5.3, null]}}, "undoped_seebeck_coefficient_microvolt_per_K": {"900 K": -591}, "undoped_seebeck_coefficient_with_scattering_by_density_of_states_microvolt_per_K": {"900 K": -763}, "undoped_seebeck_coefficient_by_axis_microvolt_per_K": {"a": {"900 K": -521}, "c": {"900 K": -819}}, "undoped_conductivity_over_relaxation_time_1e18_per_ohm_m_s": {"900 K": 0.0011}, "undoped_conductivity_over_relaxation_time_by_axis_1e18_per_ohm_m_s": {"a": {"900 K": 0.0012}, "c": {"900 K": 0.00074}}, "undoped_carriers_of_each_sign_per_cm3": {"900 K": 9800000000000000.0}, "fermi_level_above_the_conduction_band_bottom_eV": {"300 K": [-0.02, 0.06, 0.27, null], "600 K": [-0.11, 0.03, 0.24, null], "900 K": [-0.23, -0.04, 0.19, null]}, "conductivity_mass_in_electron_masses": {"300 K": [0.23, 0.24, 0.34, null], "600 K": [0.26, 0.27, 0.36, null], "900 K": [0.31, 0.32, 0.4, null]}, "seebeck_mass_in_electron_masses": {"300 K": [0.22, 0.22, 0.39, null], "600 K": [0.25, 0.26, 0.43, null], "900 K": [0.32, 0.34, 0.5, null]}, "highest_power_factor_over_relaxation_time_1e10_W_per_m_K2_s": {"300 K": 5.5, "600 K": 19, "900 K": 35}, "doping_at_that_power_factor_per_cm3": {"300 K": 6e+20, "600 K": 8e+20, "900 K": 1e+21}, "seebeck_coefficient_at_that_power_factor_microvolt_per_K": {"300 K": -40, "600 K": -72, "900 K": -94}, "with_a_coefficient_of_at_least_100_microvolt_per_K": {"highest_power_factor_over_relaxation_time_1e10_W_per_m_K2_s": {"300 K": 1.9, "600 K": 11, "900 K": 35}, "doping_at_that_power_factor_per_cm3": {"300 K": 9e+18, "600 K": 2e+20, "900 K": 8e+20}, "seebeck_coefficient_at_that_power_factor_microvolt_per_K": {"300 K": -134, "600 K": -100, "900 K": -100}}, "gap_of_these_bands_eV": 1.4}, "ground_state": {"method": "r²SCAN+rVV10", "program": "dft", "energy_above_hull_meV_per_atom": 101, "magnetic_order": "none"}, "notes_on_the_results": {"notes": ["HSE06's levels were calculated at every k-point. A rough fit to them, from r²SCAN's bands, served only to choose the first of those k-points.", "The bands have a gap of 1.40 eV, against a gap of 1.36 eV in r²SCAN with spin–orbit coupling.", "Within 0.3 eV of their bottom, the conduction bands have minima at Γ (one valley) and at Γ (one valley, 0.24 eV higher).", "The sums count the calculated bands' states within 1.2 eV of the band edges, with BoltzTraP2's limit on the Fermi function's argument (fd._FD_XMAX) set to 60. For the second set, our script finds the mean squared velocity at each energy in bins of 0.005 meV, on up to eight randomly shifted k-meshes.", "BoltzTraP2 interpolated the bands from 119 k-points that symmetry leaves distinct, and misses further points near the edges by about 2 meV. As a check, the sums were repeated with those further points in the interpolation, with other random shifts. That changes the given tables of Seebeck coefficients and conductivities by 1% or less, with a coefficient's size taken as at least 86 μV/K and at most 500.", "The undoped values hang on the gap, and the coefficient above all on the assumption that electrons and holes have the same relaxation time. At 900 K they hold only for a perfect crystal, since a real one's defects can outnumber so few carriers. At 300 and 600 K so few carriers cross the gap that they aren't given.", "A null Seebeck coefficient at one doping is where the Fermi level would lie over 0.5 eV beyond the gap, which wasn't calculated.", "The highest power factor is sought among the dopings of 10¹⁷ to 10²¹ per cm³ that give the coefficient the carriers' own sign, and leave the Fermi level within 0.5 eV of the gap. At 300, 600 and 900 K it is still rising at one of those limits. At 300, 600 and 900 K its coefficient is under 100 μV/K in size, so the carriers' own conduction of heat would leave a poor thermoelectric."]}, "run_times": {"this_property": ["r²SCAN single point, 2 runs (5 atoms): 8 s (54 k-points) and 11 s (192 k-points) on 4 vCPUs (AMD EPYC).", "r²SCAN single point with band energies, 2 runs (5 atoms, 54 k-points): 7 s (bands at 7 k-points) and 12 s (bands at 40 k-points) on 4 vCPUs (AMD EPYC).", "r²SCAN+SOC single point with band energies, 6 runs (5 atoms, 54 k-points): from 30 s (bands at 3 k-points) to 76 s (bands at 30 k-points) on 4 vCPUs (Intel Xeon), summing to 4.7 min.", "r²SCAN+SOC single point with band energies, 2 runs (5 atoms, 54 k-points): 14 s (bands at 45 k-points) and 15 s (bands at 80 k-points) on 16 vCPUs (Intel Xeon).", "Gaussian-process model of a hybrid's correction to the bands, 4 runs: 2 to 5 s each on 4 vCPUs (Intel Xeon), summing to 11 s.", "HSE06+SOC single point with band energies, 3 runs (5 atoms, 32 k-points, light settings): from 74 s to 3.8 min (both of those: bands at 20 k-points) on 16 vCPUs, summing to 7.7 min.", "HSE06+SOC single point with band energies (5 atoms, 32 k-points, bands at 176 k-points, light settings): 21 min on 16 vCPUs (Intel Xeon).", "BoltzTraP2, band interpolation and Boltzmann transport, 2 runs (5 atoms, 14 bands): 30 s (119 irreducible k-points) and 34 s (151 irreducible k-points) on 4 vCPUs (AMD EPYC).", "BoltzTraP2, band interpolation and search for valleys (5 atoms, 14 bands, 119 irreducible k-points): 8 s on 4 vCPUs (AMD EPYC).", "Together these used 8.2 vCPU-hours."]}}